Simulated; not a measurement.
{"formula": "TiCoPd", "space_group": "C2/m", "property": "altermagnetism and spin splitting", "method": {"name": "r²SCAN", "program": "dft", "known_error": "Its classing of a given order agreed with a second analysis for all 137 antiferromagnets in our tests, so it is as sure as the calculated order and structure."}, "notes": ["The remaining notes are on the crystal's structure and ground state.", "r²SCAN puts the magnetic metals Cr, Fe and Co too low in energy beside many of their compounds, so one that has been made can seem unstable, most of all where that element is among its competing phases.", "r²SCAN can give a metal moments that are too large, or that the real one lacks, and can choose the wrong order."], "values": {"is_altermagnet": false, "largest_spin_moment_within_a_sphere_μB": 1.65}, "structure": {"cell": {"a": 9.137, "b": 3.004, "c": 6.483, "beta": 110.48}, "sites": [["Ti", "4i", 0.0172, 0, 0.2419], ["Co", "4i", 0.3397, 0, 0.9539], ["Pd", "4i", 0.3329, 0, 0.389]], "relaxed_in": "r²SCAN", "starting_structure": "a calculated one from the Alexandria database"}, "ground_state": {"method": "r²SCAN", "program": "dft", "energy_above_hull_meV_per_atom": 51, "magnetic_order": "antiferromagnetic"}, "notes_on_the_results": {"notes": ["In the calculated order, spins are parallel out to 4.90 Å, and opposed in all of the Co–Co pairs at 5.73 Å and in none at 6.01 Å. The real crystal's pattern can be another.", "It isn't an altermagnet, since a translation takes one spin's atoms to the other's, which makes the two spins' bands the same at every k-point. None of the orders that were searched is one."]}}